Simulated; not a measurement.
{"formula": "FeSb2O4", "space_group": "Pbam", "property": "relaxed structure and ground state", "method": {"name": "optB88-vdW", "program": "VASP 6.6.1", "in_general": "The crystal is relaxed with density functional theory in VASP, a plane-wave PAW code, using optB88-vdW, a nonlocal van der Waals functional, with spin. DFT starts from a learned potential's guess (PET-MAD or PET-OMat) where that lies near the starting structure, and from the starting structure too where the guess goes far. A few collinear magnetic orders are tried wherever a moment survives, and the relaxation keeps the starting symmetry unless such an order lowers it. All this is at 0 K, for perfectly ordered crystals, without zero-point energy, spin–orbit coupling or a Hubbard U. VASP gives the energies, forces and stresses, and our own optimiser moves the atoms and the cell, with the stress corrected for the finite cutoff.", "caveats": ["This functional's exchange is a GGA's, which makes a magnetic insulator's gap far too narrow, or closes it. In our test rev-vdW-DF2 gave NiCl₂ 1.0 eV, where HSE06 gave 4.2."]}, "notes": ["This functional's exchange is a GGA's, which makes a magnetic insulator's gap far too narrow, or closes it. In our test rev-vdW-DF2 gave NiCl₂ 1.0 eV, where HSE06 gave 4.2."], "values": {"volume_Å3_per_atom": 15.59, "density_g_per_cm3": 5.53, "formation_energy_eV_per_atom": -1.349, "band_gap_eV": 0.11, "least_direct_gap_eV": 0.19, "magnetic_order": "antiferromagnetic", "net_spin_moment_μB_per_formula_unit": 0.0, "largest_atomic_spin_moment_μB": 3.32}, "structure": {"cell": {"a": 8.455, "b": 8.859, "c": 5.828}, "sites": [["Fe", "4e", 0, 0, 0.2261], ["Sb", "4g", 0.1546, 0.3287, 0], ["Sb", "4h", 0.1743, 0.6744, 0.5], ["O", "4g", 0.1545, 0.1058, 0], ["O", "4h", 0.0947, 0.1413, 0.5], ["O", "8i", 0.1804, 0.8355, 0.2498]], "relaxed_in": "optB88-vdW", "starting_structure": "a measured one from the Crystallography Open Database", "before_relaxation": {"space_group": "P4_2/mbc", "cell": {"a": 8.59, "c": 5.913}, "sites": [["Fe", "4d", 0, 0.5, 0.25], ["Sb", "8h", 0.1659, 0.1764, 0], ["O", "8g", 0.1794, 0.6794, 0.25], ["O", "8h", 0.1412, 0.3982, 0]]}}, "measured": ["Measured at an unlisted temperature, in space group P4_2/mbc: a = 8.590 Å and c = 5.913 Å (Tschermaks Mineralogische und Petrographische Mitteilungen 22, 236, 1975; COD 9009583). The relaxed volume is 0.1% larger. The relaxed crystal is less symmetric than the measured one: its cell's shape differs by strains of up to 3.1%, and its atoms are displaced by up to 0.14 Å."], "notes_on_the_results": {"notes": ["Relaxed FeSb₂O₄: space group Pbam, 28 atoms in the primitive cell, 15.59 Å³ per atom, 5.53 g/cm³", "The crystal began in space group P4_2/mbc with 28 atoms in the primitive cell, and lost some of that symmetry.", "Neighbours: Fe has 6 O (2 at 2.08, 2 at 2.11 and 2 at 2.18 Å) and 1 Fe at 2.64 Å [FeO₆ octahedron, angles 80 to 101°]. Sb1 has 3 O (1 at 1.97 and 2 at 2.02 Å) [SbO₃ trigonal pyramid]. Sb2 has 4 O (1 at 1.98, 2 at 2.04 and 1 at 2.80 Å) [SbO₃ trigonal pyramid; 2 more O at 3.31 Å]. O1 has 1 Sb at 1.97 Å and 2 Fe at 2.08 Å. O2 has 2 Sb at 1.98 and 2.80 Å and 2 Fe at 2.18 Å. O3 has 2 Sb at 2.02 and 2.04 Å and 1 Fe at 2.11 Å. The shortest Fe–Sb distance is 3.45 Å and Sb–Sb 3.53 Å.", "Formation energy: −1.349 eV per atom, from ferromagnetic bcc Fe (space group Im-3m), rhombohedral Sb (space group R-3m) and O₂ molecules.", "Magnetism: antiferromagnetic, with no net moment. Spins are parallel out to 5.83 Å, and opposed in all of the Fe–Fe pairs at 6.12 Å and in all at 6.67 Å. The spins form alternating (010) layers, 4.4 Å apart. In the usual tetragonal axes of the undistorted crystal, they are (100) layers. The moments within atomic spheres, whose radii are about 0.4 of each atom's shortest bond and so grow with it, are Fe ±3.32, O2 ±0.07, O1 ±0.10 μB.", "This is the lowest state found from 11 collinear starts. On the structure to which parallel spins first relaxed, rougher runs with fewer k-points give the states these energies in meV per Fe, by the share of Fe–Fe pairs that are opposed: this order (none at 2.94 Å and all at 6.09 Å), −8.6; parallel, 0; none at 2.94 Å and half at 6.09 Å, +1.4; half at 2.94 Å and half at 6.09 Å, +41; all at 2.94 Å and none at 6.09 Å, +82. With each relaxed and with the full k-points, this state lies 17.5 meV per Fe below parallel spins. The list leaves out further states, from +61 up.", "Parallel spins gain 13.1 meV per Fe by a distortion that changes the crystal's symmetry, to which an opposed order led, and the comparison allows for that.", "Band gap (optB88-vdW): 0.11 eV, indirect, from the zone-boundary point k = (0.5, 0, 0.5) to the zone-boundary point k = (0, 0.5, 0). The least direct gap is 0.19 eV, at a point near k = (0.27, 0.33, 0). Here k is in the reciprocal axes of the conventional cell."]}, "run_times": {"this_calculation": ["The learned potential PET-OMat, first guess at the structure, which DFT may not use (28 atoms): 13 s on 4 vCPUs (AMD EPYC).", "VASP, optB88-vdW single point, 28 runs: from 2.1 min (28 atoms, 45 k-points, light settings) to 1.8 h (56 atoms, 64 k-points, spin-polarised) on 32 vCPUs, summing to 12 h.", "The learned potential PET-OMat, finite-difference Hessian to precondition DFT's relaxation, 6 runs: from 8 s (28 atoms) to 20 s (56 atoms) on 4 vCPUs, summing to 70 s.", "VASP, optB88-vdW relaxation, 6 runs: from 33 min (28 atoms, 54 k-points, spin-polarised, 5 steps) to 5.9 h (56 atoms, 36 k-points, spin-polarised, 15 steps) on 32 vCPUs, summing to 16 h.", "VASP, optB88-vdW single point with band energies (28 atoms, 54 k-points, bands at 192 k-points, spin-polarised): 1.9 h on 32 vCPUs (AMD EPYC).", "Together these used 984 vCPU-hours."]}}